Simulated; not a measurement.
{"formula": "Co3NiPt4", "space_group": "I4/mmm", "property": "magnetic ground state among collinear orders", "method": {"name": "r²SCAN", "program": "dft", "known_error": "On metals of V to Ni other than oxides and halides in our tests, it told rightly whether a magnet has a net moment or is an antiferromagnet in 82 of 96, made strong magnets' net moments 14% too large on average, and gave moments to 13 of 22 that have no magnetic order. Its competing phases and elements may have used any of our builds. Put on one zero, their energies agreed within 0.13 meV per atom in nine of ten, but about one magnetic run in fifty ended in another state."}, "notes": ["The moments are spins alone, and a site's is that within a sphere whose radius is about 0.4 of its atom's shortest bond.", "A label such as Co1 counts that element's sites, in the structure's order.", "The values with spin–orbit coupling rest on a further run, with no atom moved and the spins started along c. All the others leave it out.", "Moments that are too large can reverse the polarisation's sign, as they do in iron.", "In our tests r²SCAN made most magnetic metals' net moments too large, a few by over half. A weak moment can be several times too large, and even a large one may not be real."], "caution": "Some of these results are doubtful; see the notes after them.", "values": {"magnetic_order": "ferromagnetic", "kind_of_order_is_decided_in_this_method": true, "net_moment_μB_per_formula_unit": 8.71, "magnetisation_T": 0.95, "site_moments_μB": {"Co1": 2.21, "Co2": 2.2, "Ni": 0.96, "Pt": 0.41}, "spin_polarisation_at_fermi_level_percent": -59, "with_spin_orbit": {"sizes_of_spin_moments_μB": {"Co": 2.18, "Ni": 0.94, "Pt": 0.39}, "net_spin_moment_μB_per_formula_unit": 8.55}, "without_it_on_the_same_k_points": {"sizes_of_spin_moments_μB": {"Co": 2.2, "Ni": 0.96, "Pt": 0.4}, "net_spin_moment_μB_per_formula_unit": 8.63}, "list_of_orders": [{"order": "parallel spins", "energy_meV_per_magnetic_atom": 0}, {"order": "spins opposed in none of the Co1–Ni pairs at 2.69 Å, none of the Co2–Co2 pairs at 2.69 Å and half of the Co2–Ni pairs at 3.65 Å", "energy_meV_per_magnetic_atom": 42}, {"order": "spins opposed in none of the Co1–Ni pairs at 2.69 Å, none of the Co2–Co2 pairs at 2.69 Å and all of the Co2–Ni pairs at 3.65 Å", "energy_meV_per_magnetic_atom": 47}, {"order": "spins opposed in all of the Co1–Ni pairs at 2.69 Å, none of the Co2–Co2 pairs at 2.69 Å and none of the Co2–Ni pairs at 3.65 Å (0.6 μB on Ni)", "energy_meV_per_magnetic_atom": 71}]}, "structure": {"cell": {"a": 3.811, "c": 14.669}, "sites": [["Co", "2a", 0, 0, 0], ["Co", "4e", 0, 0, 0.2512], ["Ni", "2b", 0, 0, 0.5], ["Pt", "8g", 0, 0.5, 0.1249]], "relaxed_in": "r²SCAN", "starting_structure": "a calculated one from the Alexandria database"}, "ground_state": {"method": "r²SCAN", "program": "dft", "energy_above_hull_meV_per_atom": 0}, "notes_on_the_results": {"notes": ["By their coarse meshes of k-points, the list's energies can be several meV off.", "The polarisation is averaged over about 0.1 eV, and is negative since it favours the minority spin.", "This is the lowest state found from 16 collinear starts. The list's distances and energies, per Co or Ni atom, are from rougher runs with fewer k-points, on the structure relaxed from parallel spins. With the two compared states relaxed and with the full k-points, the best other state lies 45 meV per Co or Ni atom higher. The list leaves out further states, from +61 up."]}}